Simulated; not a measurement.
{"formula": "AgBiGe2O6", "space_group": "C2/c", "property": "refractive index and optical absorption", "method": {"name": "r²SCAN with spin–orbit coupling, by independent particles, with the shift that would give HSE06's gap without the coupling, and without excitons, local fields or phonons", "program": "dft", "known_error": "In our tests it missed 15 measured gaps of compounds of Tl, Pb or Bi by 0.4 eV on average, mostly too low, and eight refractive indices were 4% too high."}, "notes": ["Each transition is smeared by 0.1 eV, which limits how well an onset is placed.", "The remaining notes are on the crystal's structure and ground state.", "r²SCAN puts Cu's and Ag's filled d levels too high, so such a compound's gap is typically 0.8 to 1.5 eV too narrow, and can close.", "With spin–orbit coupling a gap in r²SCAN is usually too narrow, so it needn't be nearer the real one than the gap without."], "values": {"refractive_index_at_long_wavelengths": 2.03, "electronic_permittivity": 4.11, "refractive_index_at_589_nm": 2.1, "refractive_index_at_589_nm_by_polarisation": {"nearly perpendicular to the bc plane": 2.09, "at 9° from c": 2.09, "along b": 2.11}, "birefringence_at_long_wavelengths": 0.021, "birefringence_at_589_nm": 0.027, "abbe_number": 20, "onset_of_direct_absorption_at_1_per_μm_eV": 3.64, "onset_above_band_gap_eV": 0.17, "onset_of_direct_absorption_at_10_per_μm_eV": 4.07, "direct_absorption_at_589_nm_per_μm": 0, "efficiency_of_an_ideal_solar_cell_0.5_μm_thick_by_direct_absorption_percent": 0.7}, "structure": {"cell": {"a": 10.619, "b": 10.027, "c": 5.637, "beta": 106.53}, "sites": [["Ag", "4e", 0, 0.1983, 0.25], ["Bi", "4e", 0, 0.6199, 0.25], ["Ge", "8f", 0.2042, 0.0792, 0.7424], ["O", "8f", 0.1245, 0.4302, 0.1581], ["O", "8f", 0.1372, 0.2335, 0.6386], ["O", "8f", 0.1418, 0.0345, 0.9934]], "relaxed_in": "r²SCAN", "starting_structure": "a calculated one from the Alexandria database"}, "ground_state": {"method": "r²SCAN", "program": "dft", "energy_above_hull_meV_per_atom": 61, "magnetic_order": "none"}, "notes_on_the_results": {"notes": ["Every transition is moved up by 0.96 eV, which without the coupling would make the least direct gap 3.90 eV, as in HSE06. The coupling narrows r²SCAN's least direct gap by 0.26 eV, to 2.68 eV, which the shift makes 3.64 eV. It narrows r²SCAN's band gap by 0.33 eV, and the same change turns the 3.79 eV in HSE06 into 3.47 eV.", "Some polarisation reaches 1 per μm at 3.64 eV, and at 3.76 eV all of them do, a spread of 0.12 eV. The first polarisation lies at 11° from c and the last at 34° from a, 84° apart.", "Up to 11 eV, the mean ε₂, smoothed, has peaks of 3.0 at 4.6 eV and 4.1 at 6.2 eV.", "Without the coupling, by the same functional and shift, absorption would reach 1 per μm at 3.93 eV, which is 0.14 eV above its band gap of 3.79 eV; the spread between polarisations would be 0.23 eV; the index at 589 nm would be 2.05; the Abbe number would be 24.2; a film's efficiency would be 0.1%."]}, "run_times": {"this_property": ["r²SCAN single point (20 atoms, 36 k-points): 17 s on 4 vCPUs (AMD EPYC).", "HSE06 single point with band energies (20 atoms, 36 k-points, bands at 6 k-points): 63 s on 16 vCPUs (AMD EPYC).", "r²SCAN+SOC single point with band energies (20 atoms, 36 k-points, with a search for the band edges over many further k-points): 22 s on 16 vCPUs (AMD EPYC).", "r²SCAN+SOC single point with independent-particle optics (20 atoms, 147 k-points, 1,176-point k-mesh for the optics, 124 empty bands): 38 min on 32 vCPUs (AMD EPYC).", "r²SCAN single point with independent-particle optics (20 atoms, 147 k-points, 1,176-point k-mesh for the optics, 62 empty bands): 3.4 min on 16 vCPUs (AMD EPYC).", "r²SCAN single point with independent-particle optics (20 atoms, 60 k-points, 62 empty bands): 9.8 min on 4 vCPUs (AMD EPYC).", "Together these used 22 vCPU-hours."]}}